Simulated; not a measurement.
{"formula": "RuRh2Pt2", "space_group": "Immm", "property": "orbital make-up of the electronic states", "method": {"name": "r²SCAN, with Löwdin's projections of the states", "program": "our DFT code", "known_error": "In our tests on 61 crystals, our DFT code and VASP agreed within 0.05 eV on a centre and 1 point on a share nine times in ten, but another choice of orbitals often changes a share by 10 to 60% of itself, and typically moves a centre by 0.1 eV, or by 0.3 for an early metal's d and 0.7 for a metal's p."}, "notes": ["Our DFT code projects the states on free atoms' orbitals, made orthogonal by Löwdin's method, and our own script averages over energy, so counts and shares are approximate.", "A shell's centre is the mean energy of the middle 80% of its filled states, over all its element's atoms, and its marks are the means around their 10% and 90% points. Its count includes its share of the bonds, so a formally empty shell has one too.", "Energies are from the Fermi level, and states are counted down to −12 eV. A shell may have gaps between its marks, so its centre is a mean and needn't be a level. Weight in a distant band can pull a mark far out, and the centre too.", "Densities of states are of both spins, and are converged to about 5%, except beside narrow peaks and in dips. Those at the Fermi level are averaged over about 0.1 eV, so beside a steep edge they take in its tail.", "The rest of the states lies in shells that aren't named, such as most elements' outer s, or in no orbital, as between the atoms. Most metals' empty p shells aren't projected on, so their neighbours' counts and shares take in part of that weight.", "These states are calculated without spin–orbit coupling, which would split Pt 5d."], "values": {"filled_shells": {"Ru 4d": {"electrons_per_atom": 7.1, "centre_eV": -3.11, "lower_mark_eV": -5.7, "upper_mark_eV": -0.6}, "Rh 4d": {"electrons_per_atom": 8.1, "centre_eV": -3.12, "lower_mark_eV": -5.7, "upper_mark_eV": -0.7}, "Pt 5d": {"electrons_per_atom": 8.9, "centre_eV": -3.77, "lower_mark_eV": -6.3, "upper_mark_eV": -0.9}}, "states_at_the_fermi_level_per_eV_per_atom": 1.23, "mean_states_per_eV_per_atom_in_ranges_from_the_fermi_level": {"−1.5 to 0 eV": 1.16, "−0.3 to 0 eV": 1.18, "0 to 0.3 eV": 1.22, "0 to 1.5 eV": 0.97}, "shares_at_the_fermi_level_percent": {"Rh 4d": 41, "Pt 5d": 33, "Ru 4d": 20, "the rest": 6}, "states_at_the_fermi_level_per_eV_per_atom_of_its_element": {"Ru 4d": 1.24, "Rh 4d": 1.27, "Pt 5d": 1.01}}, "structure": {"cell": {"a": 2.716, "b": 3.842, "c": 13.703}, "sites": [["Ru", "2a", 0, 0, 0], ["Rh", "4i", 0, 0, 0.4052], ["Pt", "4i", 0, 0, 0.197]], "relaxed_in": "r²SCAN", "starting_structure": "a calculated one from the Alexandria database"}, "ground_state": {"method": "r²SCAN", "program": "our DFT code", "energy_above_hull_meV_per_atom": 27, "magnetic_order": "none"}, "notes_on_the_results": {"notes": ["Within 1.5 eV of the Fermi level the density of states, per eV and atom and averaged over about 0.1 eV, is highest (1.45) at +0.75 eV. Within 1.5 eV of the Fermi level it is lowest (0.26) at the upper end of that range."]}, "run_times": {"this_property": ["Our DFT code, r²SCAN single point with density of states (5 atoms, 13×13×13 k-mesh, 25×25×25 k-mesh for the density of states): 37 s on 16 vCPUs (AMD EPYC)."]}}